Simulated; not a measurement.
{"formula": "Ca5Ta4O15", "space_group": "P-3m1", "property": "Seebeck coefficient against doping and temperature", "of": {"carriers": "electrons"}, "method": {"name": "Boltzmann equation at a constant relaxation time, on HSE06's bands with spin–orbit coupling, as our own script fitted them to its levels and r²SCAN's", "program": "The DFT code and BoltzTraP2 26.3.1", "known_error": "In our only tests with gaps over 1 eV in r²SCAN, on three oxides and TiCoSb, whose gaps reach 2.2 eV, it fell short of all 14 measured coefficients, typically by a third."}, "notes": ["BoltzTraP2 interpolated the bands from 38 k-points that symmetry leaves distinct, and misses further points near the edges by about 3 meV.", "Each mass is that of one parabolic band with as many electrons and the same conductivity or Seebeck coefficient.", "While one sign of carrier conducts, the coefficient depends on how the relaxation time changes with energy, and not on its length. The second set of values has scattering in proportion to the density of states, which in doped crystals missed measurements by more, nearly always falling short, and sometimes had the wrong sign.", "Doping only moves the Fermi level in the static crystal's bands, which is crude at 10²¹ per cm³. Phonon drag and polarons are left out, and whether the crystal can be so doped or so heated isn't calculated.", "The remaining notes are on the crystal's structure and ground state.", "In a wide-gap oxide of Ti, V, Nb, Ta, Mo or W, the gap in r²SCAN is typically 0 to 15% below the measured edge of absorption, by our tests.", "With spin–orbit coupling a gap in r²SCAN is usually too narrow, so it needn't be nearer the real one than the gap without."], "caution": "Some of these results are doubtful; see the notes after them.", "values": {"net_doping_per_cm3": [1e+18, 1e+19, 1e+20, 1e+21], "seebeck_coefficient_microvolt_per_K": {"300 K": [-513, -320, -162, -69], "600 K": [-659, -462, -276, -124], "900 K": [-730, -532, -338, -161]}, "seebeck_coefficient_with_scattering_by_density_of_states_microvolt_per_K": {"300 K": [-419, -226, -71, -38], "600 K": [-551, -355, -176, -76], "900 K": [-637, -440, -252, -118]}, "seebeck_coefficient_by_axis_microvolt_per_K": {"a": {"300 K": [-518, -325, -166, -69], "600 K": [-662, -465, -278, -124], "900 K": [-731, -533, -339, -161]}, "c": {"300 K": [-440, -243, -54, -127], "600 K": [-561, -365, -187, -133], "900 K": [-658, -461, -275, -136]}}, "conductivity_over_relaxation_time_1e18_per_ohm_m_s": {"300 K": [0.024, 0.23, 1.9, 16], "600 K": [0.018, 0.18, 1.7, 16], "900 K": [0.017, 0.17, 1.6, 16]}, "conductivity_over_relaxation_time_by_axis_1e18_per_ohm_m_s": {"a": {"300 K": [0.034, 0.33, 2.8, 24], "600 K": [0.027, 0.26, 2.5, 24], "900 K": [0.025, 0.24, 2.4, 23]}, "c": {"300 K": [0.0045, 0.042, 0.22, 0.59], "600 K": [0.0016, 0.016, 0.12, 0.67], "900 K": [0.00099, 0.0098, 0.089, 0.65]}}, "fermi_level_above_the_conduction_band_bottom_eV": {"300 K": [-0.09, -0.03, 0.05, 0.19], "600 K": [-0.25, -0.13, 0.0, 0.18], "900 K": [-0.44, -0.26, -0.08, 0.15]}, "conductivity_mass_in_electron_masses": {"300 K": [1.2, 1.2, 1.5, 1.7], "600 K": [1.5, 1.6, 1.6, 1.8], "900 K": [1.7, 1.7, 1.7, 1.8]}, "seebeck_mass_in_electron_masses": {"300 K": [1.2, 1.2, 1.5, 2.4], "600 K": [1.8, 1.8, 1.9, 2.4], "900 K": [2.1, 2.1, 2.1, 2.3]}, "highest_power_factor_over_relaxation_time_1e10_W_per_m_K2_s": {"300 K": 8.3, "600 K": 25, "900 K": 40}, "doping_at_that_power_factor_per_cm3": {"300 K": 6e+20, "600 K": 1e+21, "900 K": 1e+21}, "seebeck_coefficient_at_that_power_factor_microvolt_per_K": {"300 K": -92, "600 K": -124, "900 K": -161}, "with_a_coefficient_of_at_least_100_microvolt_per_K": {"highest_power_factor_over_relaxation_time_1e10_W_per_m_K2_s": {"300 K": 8.2}, "doping_at_that_power_factor_per_cm3": {"300 K": 5e+20}, "seebeck_coefficient_at_that_power_factor_microvolt_per_K": {"300 K": -101}}, "gap_of_these_bands_eV": 4.43}, "structure": {"cell": {"a": 5.575, "c": 11.34}, "sites": [["Ca", "1a", 0, 0, 0], ["Ca", "2d", "1/3", "2/3", 0.2385], ["Ca", "2d", "1/3", "2/3", 0.5463], ["Ta", "2c", 0, 0, 0.319], ["Ta", "2d", "1/3", "2/3", 0.8951], ["O", "3e", 0.5, 0, 0], ["O", "6i", 0.1625, 0.8375, 0.8058], ["O", "6i", 0.1723, 0.8277, 0.3941]], "relaxed_in": "r²SCAN", "starting_structure": "a calculated one from the Materials Project"}, "ground_state": {"method": "r²SCAN", "program": "dft", "energy_above_hull_meV_per_atom": 90, "magnetic_order": "none"}, "notes_on_the_results": {"notes": ["The bands are r²SCAN's, corrected by a fit to HSE06's own levels at 36 k-points. Near the edges the fit misses a point that is left out of it by about 5 meV, on average.", "The bands have a gap of 4.43 eV, against a gap of 3.48 eV in r²SCAN with spin–orbit coupling.", "Within 0.3 eV of their bottom, the conduction bands have minima at Γ (one valley) and at Γ (one valley, 0.11 eV higher). Near the valence band's top the fit misses one of HSE06's own levels by 28 meV.", "The values without an axis are for grains of all orientations side by side. It can conduct under 5% as well along c as it does at best, so the coefficient there is of little use.", "The highest power factor is sought among the dopings of 10¹⁷ to 10²¹ per cm³ that give the coefficient the carriers' own sign, and leave the Fermi level within 0.5 eV of the gap. At 600 and 900 K it is still rising at one of those limits. At 300 K its coefficient is under 100 μV/K in size, so the carriers' own conduction of heat would leave a poor thermoelectric.", "The remaining notes are on the crystal's structure and ground state.", "Another structure of this formula, one built by analogy with a form of Sr₅Ta₄O₁₅, in space group P-3c1, lies 88 meV per atom below the crystal."]}, "run_times": {"this_property": ["r²SCAN+SOC single point with band energies, 3 runs (24 atoms, 36 k-points): from 13 s (bands at 6 k-points) to 57 s (bands at 38 k-points) on 16 vCPUs (Intel Xeon), summing to 1.7 min.", "Gaussian-process model of a hybrid's correction to the bands, 3 runs: 1 to 2 s each on 4 vCPUs (AMD EPYC), summing to 4 s.", "HSE06+SOC single point with band energies, 4 runs (24 atoms, 18 k-points, light settings): from 1.9 min to 3.9 min (both of those: bands at 9 k-points) on 32 vCPUs (Intel Xeon), summing to 11 min.", "BoltzTraP2, band interpolation and Boltzmann transport (24 atoms, 17 bands, 38 irreducible k-points): 3 s on 4 vCPUs (AMD EPYC).", "BoltzTraP2, band interpolation and search for valleys (24 atoms, 17 bands, 38 irreducible k-points): 1 s on 4 vCPUs (AMD EPYC).", "Together these used 6.5 vCPU-hours."]}}